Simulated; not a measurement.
{"formula": "CsH", "space_group": "Pm-3m", "property": "effective masses", "method": {"name": "r²SCAN+rVV10 without spin–orbit coupling or phonons, as the bare bands' conductivity masses, averaged over each edge's carriers at 300 K", "program": "The DFT code and BoltzTraP2 26.3.1", "known_error": "In our tests against HSE06 with spin–orbit coupling, r²SCAN's mean masses were 8% off for the electrons of 12 semiconductors and 13% off for the holes of nine, which were mostly too light."}, "notes": ["The distance to the next band is the least at one k-point, among the states within 0.1 eV of the edge.", "The remaining notes are on the crystal's structure and ground state.", "The gap in r²SCAN+rVV10 is typically 20 to 30% too narrow, by our tests."], "values": {"electron_mass_mₑ": 0.54, "electron_density_of_states_mass_mₑ": 1.2, "effective_density_of_conduction_states_at_300_K_per_cm3": 3.3e+19, "conduction_bottom_at": "R", "distance_to_the_next_conduction_band_eV": 0.0, "hole_mass_mₑ": 0.54, "hole_density_of_states_mass_mₑ": 0.51, "effective_density_of_valence_states_at_300_K_per_cm3": 9.2e+18, "valence_top_at": "R", "distance_to_the_next_valence_band_eV": "over 3"}, "structure": {"cell": {"a": 3.763}, "sites": [["Cs", "1a", 0, 0, 0], ["H", "1b", 0.5, 0.5, 0.5]], "relaxed_in": "r²SCAN+rVV10", "starting_structure": "a calculated one from the Materials Project"}, "ground_state": {"method": "r²SCAN+rVV10", "program": "dft", "energy_above_hull_meV_per_atom": 0, "magnetic_order": "none"}, "notes_on_the_results": {"notes": ["Three bands meet at the conduction bottom, to within 5 meV.", "Holes, whose edge lies at R: 0.54 mₑ in all directions. Their density-of-states mass, with all bands and valleys, is 0.51 mₑ. At the edge's own wavevector, the next band lies 9.08 eV lower. Among the states within 0.1 eV of the edge, that vertical distance falls to about 8.92 eV."]}, "run_times": {"this_property": ["r²SCAN+rVV10 single point with band energies, 6 runs (2 atoms, 256 k-points): from 5 s (bands at 56 k-points) to 6 s (bands at 320 k-points) on 4 vCPUs (AMD EPYC), summing to 33 s.", "BoltzTraP2, band interpolation and Boltzmann transport (2 atoms, 4 bands, 234 irreducible k-points): 32 s on 4 vCPUs (AMD EPYC).", "Together these used 4.3 vCPU-minutes."]}}